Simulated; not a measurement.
{"layers_of": "SiF", "formula": "SiF", "series": "Only the coverage changes.", "face": "Mo₅Si₃(110)", "about": "Part of a network of reactions for the thermal atomic layer deposition of Mo5Si3 on itself. The slab was cut from the crystal at rev-vdW-DF2's lattice (a = 9.661, c = 4.905 Å), and is 6.8 Å thick, with its lowest 39% of atoms held and Si outermost. In rev-vdW-DF2 it had the lowest surface energy of 18 endings of 3 low-index faces that aren't polar, each in its smallest cell, at chemical potentials midway between those of the film's equilibria with its two neighbouring solids. In rev-vdW-DF2's tests of this slab with Cl, CO and an adatom, a finer k-mesh than the energies' moved an energy of adsorption by up to 0.01 eV (0.7%), a wider cell (where the site was the same) by 0.010 eV (0.5%), and more held layers by 0.11 eV (5.8%), where the percentages are of those energies' mean size.", "method": "Plane-wave PAW DFT in our DFT code. rev-vdW-DF2 made the structures and vibrations, from starts that learned potentials proposed, and r²SCAN+rVV10, optB88-vdW and RPBE are single points on those structures. optB88-vdW is close kin to rev-vdW-DF2, so their agreement shows little. RPBE has no dispersion, so it binds large fragments too weakly, to the slab and to each other. A star marks what is adsorbed. Energies are electronic, with no zero-point energy unless they say so. PET-MAD ran with D3 dispersion. The slab is Mo30Si24, with its lowest 21 atoms held, in a cell of 1.01 nm² by 25 Å, with a dipole correction. Its k-mesh is 2×2 shifted for structures and 3×3 for energies, which are extrapolated from a Gaussian smearing of 0.2 eV. Each energy had a search for lower electronic states. rev-vdW-DF2's also tested for a magnet, and the other methods have spin only where it found one. Each layer is the lowest that was found with every copy whole and touching the slab, and with no atom of the slab over about 1.8 Å from its site. It has to repeat with the cell, so an order that doesn't fit is missed. Copies may not come within bonding distance, of about 1.25 single bonds, except by metal, Si or B atoms, or as bare P. Nothing here tests a layer against breaking up, or against a compound of the film.", "known_errors": ["Against 9 binding energies of H, O and small molecules on Ru, Rh and Ir, derived from measurements, the mean absolute error was 0.33 eV (29% of the mean size) in rev-vdW-DF2, 0.49 (43%) in r²SCAN+rVV10, 0.33 (29%) in optB88-vdW and 0.29 (25%) in RPBE. In rev-vdW-DF2, all of them were too strong. RPBE's error is mostly that of NH₃ and two alkanes, which it binds too weakly or not at all. In rev-vdW-DF2, 7 differences between them of over 0.2 eV (0.61 on average) were 25% off, and 100% had the right sign. So rev-vdW-DF2 missed our pass mark (0.2 eV and 25%, with differences under 50% off and 85% right in sign). Trends between faces are barely tested. No measured case had a halogen, a precursor or a large ligand, or was on Mo or a compound.", "Against the 7 densest layers seen in vacuum on Ru and Rh, the mean absolute error was 0.10 of a layer (17% of the mean size) in rev-vdW-DF2, 0.14 (23%) in r²SCAN+rVV10, 0.10 (17%) in optB88-vdW and 0.08 (14%) in RPBE. Ours end where one more molecule binds by under 30 kT, partly at assumed temperatures, and Cl's and Br's were 56% and 31% too dense in rev-vdW-DF2, though slow sticking may limit the measured ones. Against 2 measured falls of binding with coverage on Ru, the mean absolute error was 0.18 eV (41% of the mean size) in rev-vdW-DF2, 0.15 (34%) in r²SCAN+rVV10, 0.18 (40%) in optB88-vdW and 0.07 (16%) in RPBE. So rev-vdW-DF2 met our pass mark (20% in the layers, and 0.2 eV and 50% in the falls). No measured case was of a large ligand, or on Mo or a compound.", "For 42 random fragments and faces, a search twice as long from another seed differed by 0.010 eV a copy on average over 216 counts (4% of their mean change with coverage), and 0.24 at worst, where no atom of the slab had moved by over 0.8 Å. Where one had, it was 0.037 eV a copy on average over 69 counts (11% of their mean change with coverage), and 0.23 at worst.", "In 54 random cases with no spin in the narrower cells, VASP's r²SCAN+rVV10 gave the changes in a copy's mean energy with coverage within 0.011 eV of this program's on average (2.4% of their mean size), and 0.05 eV at worst."], "search": "At each count the learned potential PET-MAD began 64 to 96 relaxations, of ordered and random arrangements and of changes to the lowest. Another learned potential also ranked the lowest, with short anneals. DFT relaxed up to 4 of each count, and a lower one may exist.", "reaction": "HF(g) + SiH4(g) → SiF* + 2.5 H2(g)", "how_to_read": "A further copy's energy is the mean for those added since the row before. Structures have z from the clean slab's highest atom. Only the last listed copy vibrates, with everything else still, and it needn't be a typical one.", "clean_face_in_rev-vdW-DF2": {"sides_Å": [[10.04, 0.0], [-0.74, 10.01]], "repeats_of_its_smallest_cell": 3, "work_function_eV": 4.92, "highest_atoms_Å": "Mo 1.76 9.10 -2.03; Mo 5.35 5.76 -2.03; Mo 8.95 2.43 -2.03; Mo 5.74 2.58 -2.03; Mo 8.59 9.25 -2.03; Mo 2.15 5.92 -2.03; Si 4.12 0.83 -0.90; Si 6.97 7.51 -0.90; Si 0.53 4.17 -0.90; Mo 3.24 3.49 -1.02; Mo 6.84 0.16 -1.02; Mo -0.35 6.83 -1.02; Mo 1.40 1.51 -1.02; Mo 4.26 8.19 -1.02; Mo 7.85 4.85 -1.02; Si 0.16 9.18 0.00; Si 3.75 5.84 0.00; Si 7.34 2.50 0.00; Si 1.95 7.51 0.00; Si 5.55 4.17 0.00; Si 9.14 0.83 0.00"}, "layers": [{"copies": 1, "per_nm²": 1.0, "each_further_copy_eV": {"rev-vdW-DF2": -1.66, "r²SCAN+rVV10": -1.69, "optB88-vdW": -1.63, "RPBE": -1.2, "range": "0.49 eV, 32% of their mean size (0.06 eV without RPBE)", "signs": "agree"}, "in_rev-vdW-DF2": {"copies_by_their_bonds": {"Si to 2 Mo and 1 Si": 1}, "bonds_to_the_slab_Å": {"Si–Mo": "2.40", "Si–Si": "2.71"}, "mean_bader_charge_e": -0.06, "work_function_eV": 5.01, "largest_move_of_a_slab_atom_Å": 0.18, "the_last_copy's_wavenumbers_cm-1": "51 110 160 281 285 861", "structure_Å": "F 1.48 3.28 2.47; Si 1.91 2.89 0.97"}}, {"copies": 4, "per_nm²": 4.0, "each_further_copy_eV": {"rev-vdW-DF2": -1.57, "r²SCAN+rVV10": -1.58, "optB88-vdW": -1.54, "RPBE": -1.12, "range": "0.46 eV, 32% of their mean size (0.04 eV without RPBE)", "signs": "agree"}, "mean_of_all_copies_eV": {"rev-vdW-DF2": -1.59, "r²SCAN+rVV10": -1.6, "optB88-vdW": -1.56, "RPBE": -1.14}, "in_rev-vdW-DF2": {"copies_by_their_bonds": {"Si to 2 Mo and 1 Si": 2, "Si to 1 Mo and 1 Si": 1, "Si to 2 Mo": 1}, "bonds_to_the_slab_Å": {"Si–Mo": "2.40 to 3.12", "Si–Si": "2.42 to 2.76"}, "to_the_nearest_other_copy_Å": "2.36 to 4.20", "contacts_of_bonding_length_between_copies": {"Si–Si": 2}, "mean_bader_charge_e": -0.04, "work_function_eV": 5.58, "largest_move_of_a_slab_atom_Å": 0.18, "the_last_copy_is_bonded": "Si to 2 Mo and 1 Si", "the_last_copy's_wavenumbers_cm-1": "68 139 179 239 336 795", "structure_Å": "F 7.62 9.81 3.21; Si 7.33 9.31 1.70; F 1.50 3.25 2.47; Si 1.93 2.84 0.98; F 4.15 10.14 2.22; Si 5.03 9.26 1.17; F 7.92 6.20 2.27; Si 8.23 7.19 1.01"}}, {"copies": 6, "per_nm²": 6.0, "each_further_copy_eV": {"rev-vdW-DF2": -1.31, "r²SCAN+rVV10": -1.43, "optB88-vdW": -1.25, "RPBE": -0.87, "range": "0.56 eV, 46% of their mean size (0.18 eV without RPBE)", "signs": "agree"}, "mean_of_all_copies_eV": {"rev-vdW-DF2": -1.5, "r²SCAN+rVV10": -1.55, "optB88-vdW": -1.46, "RPBE": -1.05}, "in_rev-vdW-DF2": {"copies_by_their_bonds": {"Si to 2 Mo and 1 Si": 2, "Si to 2 Mo": 1, "Si to 1 Mo and 2 Si": 1, "Si to 1 Si": 1, "Si to 3 Mo and 3 Si": 1}, "bonds_to_the_slab_Å": {"Si–Mo": "2.38 to 3.07", "Si–Si": "2.29 to 2.92"}, "to_the_nearest_other_copy_Å": "2.38 to 3.19", "contacts_of_bonding_length_between_copies": {"Si–Si": 3}, "mean_bader_charge_e": -0.05, "work_function_eV": 5.8, "largest_move_of_a_slab_atom_Å": 0.35, "the_last_copy_is_bonded": "Si to 3 Mo and 3 Si", "the_last_copy's_wavenumbers_cm-1": "120 130 203 216 303 815", "structure_Å": "F 7.42 6.59 2.14; Si 8.58 5.82 1.28; F 0.42 7.63 3.25; Si 0.34 7.45 1.65; F 8.72 3.21 3.48; Si 8.97 3.57 1.93; F 2.12 3.46 2.20; Si 1.07 2.94 1.07; F 5.52 8.76 2.61; Si 5.36 8.91 1.02; F 4.73 1.62 2.15; Si 5.23 1.98 0.66"}}, {"copies": 8, "per_nm²": 8.0, "each_further_copy_eV": {"rev-vdW-DF2": -1.51, "r²SCAN+rVV10": -1.5, "optB88-vdW": -1.47, "RPBE": -0.99, "range": "0.52 eV, 38% of their mean size (0.04 eV without RPBE)", "signs": "agree"}, "mean_of_all_copies_eV": {"rev-vdW-DF2": -1.5, "r²SCAN+rVV10": -1.53, "optB88-vdW": -1.46, "RPBE": -1.03}, "in_rev-vdW-DF2": {"copies_by_their_bonds": {"Si to 2 Mo": 2, "Si to 1 Mo and 1 Si": 2, "Si to 3 Mo and 3 Si": 1, "Si to 1 Si": 1, "Si to 2 Si": 1, "Si to 2 Mo and 1 Si": 1}, "bonds_to_the_slab_Å": {"Si–Mo": "2.46 to 2.88", "Si–Si": "2.33 to 2.76"}, "to_the_nearest_other_copy_Å": "2.38 to 2.96", "contacts_of_bonding_length_between_copies": {"Si–Si": 6}, "mean_bader_charge_e": -0.03, "work_function_eV": 6.25, "largest_move_of_a_slab_atom_Å": 0.34, "the_last_copy_is_bonded": "Si to 2 Mo and 1 Si", "the_last_copy's_wavenumbers_cm-1": "75 142 189 238 326 823", "structure_Å": "F 1.29 5.01 2.21; Si 1.60 5.38 0.68; F 5.65 8.24 2.34; Si 4.84 9.13 1.23; F 2.31 9.15 3.47; Si 2.57 9.47 1.91; F 4.18 3.65 3.05; Si 4.43 2.91 1.63; F 1.46 2.07 2.53; Si 2.38 1.63 1.26; F 7.01 1.23 3.07; Si 6.26 1.39 1.65; F 9.16 8.79 3.14; Si 8.62 8.65 1.63; F 8.36 5.69 2.59; Si 8.28 6.32 1.10"}}, {"copies": 10, "per_nm²": 9.9, "each_further_copy_eV": {"rev-vdW-DF2": -1.0, "r²SCAN+rVV10": -1.12, "optB88-vdW": -0.95, "RPBE": -0.36, "range": "0.76 eV, 89% of their mean size (0.17 eV without RPBE)", "signs": "agree"}, "mean_of_all_copies_eV": {"rev-vdW-DF2": -1.4, "r²SCAN+rVV10": -1.45, "optB88-vdW": -1.36, "RPBE": -0.9}, "in_rev-vdW-DF2": {"copies_by_their_bonds": {"Si to 1 Mo and 1 Si": 3, "Si to 2 Mo": 2, "Si to 3 Mo and 3 Si": 1, "Si to 2 Si": 1, "Si to 2 Mo and 2 Si": 1, "Si to 1 Mo and 3 Si": 1, "Si to 1 Si": 1}, "bonds_to_the_slab_Å": {"Si–Mo": "2.45 to 2.88", "Si–Si": "2.30 to 2.92"}, "to_the_nearest_other_copy_Å": "2.32 to 2.72", "contacts_of_bonding_length_between_copies": {"Si–Si": 9}, "mean_bader_charge_e": -0.01, "work_function_eV": 6.26, "largest_move_of_a_slab_atom_Å": 0.46, "the_last_copy_is_bonded": "Si to 1 Si", "the_last_copy's_wavenumbers_cm-1": "101 143 210 270 387 866", "structure_Å": "F 9.78 3.27 2.18; Si 9.54 2.95 0.63; F 9.09 9.41 3.41; Si 8.85 8.95 1.89; F 1.16 11.68 2.61; Si 1.76 11.46 1.10; F 2.75 9.00 2.96; Si 2.76 9.29 1.37; F 6.95 4.62 2.98; Si 6.90 5.50 1.62; F 6.34 8.98 2.43; Si 5.37 9.67 1.26; F 3.69 4.11 2.90; Si 4.17 3.21 1.66; F 9.98 6.02 2.48; Si 8.98 6.59 1.34; F 4.46 7.03 2.99; Si 4.98 6.81 1.48; F 6.59 1.90 3.66; Si 5.98 1.83 2.19"}}, {"copies": 11, "per_nm²": 10.9, "each_further_copy_eV": {"rev-vdW-DF2": -0.3, "r²SCAN+rVV10": -0.35, "optB88-vdW": -0.26, "RPBE": 0.49, "range": "0.84 eV, 240% of their mean size (0.09 eV without RPBE)", "signs": "differ, but only by RPBE's"}, "mean_of_all_copies_eV": {"rev-vdW-DF2": -1.3, "r²SCAN+rVV10": -1.35, "optB88-vdW": -1.26, "RPBE": -0.77}, "in_rev-vdW-DF2": {"copies_by_their_bonds": {"Si to 1 Mo and 1 Si": 3, "Si to 3 Mo and 3 Si": 2, "Si to 1 Si": 2, "Si to 2 Si": 1, "Si to 2 Mo and 2 Si": 1, "Si to 2 Mo": 1, "Si to 1 Mo": 1}, "bonds_to_the_slab_Å": {"Si–Mo": "2.46 to 3.07", "Si–Si": "2.33 to 2.91"}, "to_the_nearest_other_copy_Å": "2.32 to 2.57", "contacts_of_bonding_length_between_copies": {"Si–Si": 9}, "mean_bader_charge_e": -0.02, "work_function_eV": 6.32, "largest_move_of_a_slab_atom_Å": 0.36, "the_last_copy_is_bonded": "Si to 3 Mo and 3 Si", "the_last_copy's_wavenumbers_cm-1": "163 193 203 216 310 855", "structure_Å": "F 9.49 3.18 2.24; Si 9.45 2.94 0.65; F 8.88 10.08 3.45; Si 8.73 9.34 2.04; F 1.81 1.88 2.64; Si 2.48 1.57 1.18; F 2.50 9.18 3.36; Si 2.78 9.45 1.80; F 7.02 4.56 2.83; Si 7.27 5.56 1.56; F 6.22 9.03 2.42; Si 5.13 9.66 1.28; F 3.88 4.17 2.93; Si 4.24 3.22 1.68; F 10.05 6.85 3.00; Si 9.04 7.04 1.73; F 4.53 7.06 2.81; Si 5.29 6.85 1.39; F 6.76 1.88 3.57; Si 6.09 1.87 2.12; F 1.41 4.85 2.18; Si 1.49 5.52 0.73"}}, {"copies": 12, "per_nm²": 11.9, "each_further_copy_eV": {"rev-vdW-DF2": -0.37, "r²SCAN+rVV10": -0.25, "optB88-vdW": -0.24, "RPBE": 0.6, "range": "0.97 eV, 266% of their mean size (0.13 eV without RPBE)", "signs": "differ, but only by RPBE's"}, "mean_of_all_copies_eV": {"rev-vdW-DF2": -1.22, "r²SCAN+rVV10": -1.26, "optB88-vdW": -1.17, "RPBE": -0.66}, "in_rev-vdW-DF2": {"copies_by_their_bonds": {"Si to 1 Mo and 1 Si": 7, "Si to 2 Si": 2, "Si to 1 Mo and 2 Si": 1, "Si to 2 Mo and 1 Si": 1, "Si to 2 Mo": 1}, "bonds_to_the_slab_Å": {"Si–Mo": "2.49 to 3.05", "Si–Si": "2.32 to 2.78"}, "to_the_nearest_other_copy_Å": "2.32 to 2.39", "contacts_of_bonding_length_between_copies": {"Si–Si": 13}, "mean_bader_charge_e": 0.0, "work_function_eV": 6.58, "largest_move_of_a_slab_atom_Å": 0.33, "the_last_copy_is_bonded": "Si to 1 Mo and 1 Si", "the_last_copy's_wavenumbers_cm-1": "155 160 226 261 379 830", "structure_Å": "F 0.51 2.00 3.11; Si 0.67 2.59 1.60; F 3.38 8.01 2.75; Si 3.58 9.02 1.50; F 3.53 2.14 2.60; Si 4.27 2.34 1.13; F 3.12 4.56 2.89; Si 2.25 4.31 1.53; F 6.83 1.08 2.80; Si 5.94 0.78 1.47; F 8.51 9.39 3.27; Si 8.24 9.18 1.71; F 5.86 8.47 2.84; Si 6.16 8.15 1.21; F 0.87 7.02 3.10; Si 1.02 6.31 1.67; F 7.80 3.59 3.10; Si 8.53 3.51 1.67; F 5.53 5.55 3.29; Si 5.47 5.93 1.74; F 8.11 6.53 2.49; Si 8.84 5.79 1.21; F 1.10 9.99 2.92; Si 1.54 10.15 1.38"}}, {"copies": 13, "per_nm²": 12.9, "each_further_copy_eV": {"rev-vdW-DF2": -0.1, "r²SCAN+rVV10": 0.03, "optB88-vdW": -0.12, "RPBE": 0.52, "range": "0.64 eV, 332% of their mean size (0.15 eV without RPBE)", "signs": "differ, but only by RPBE's"}, "mean_of_all_copies_eV": {"rev-vdW-DF2": -1.14, "r²SCAN+rVV10": -1.16, "optB88-vdW": -1.09, "RPBE": -0.57}, "in_rev-vdW-DF2": {"copies_by_their_bonds": {"Si to 1 Mo and 1 Si": 5, "Si to 1 Si": 2, "Si to 2 Si": 2, "Si to 1 Mo and 2 Si": 2, "Si to 2 Mo": 1, "Si to 2 Mo and 1 Si": 1}, "bonds_to_the_slab_Å": {"Si–Mo": "2.52 to 3.19", "Si–Si": "2.34 to 2.83"}, "to_the_nearest_other_copy_Å": "1.84 to 2.42", "contacts_of_bonding_length_between_copies": {"Si–Si": 16, "F–Si": 1}, "mean_bader_charge_e": 0.0, "work_function_eV": 6.7, "largest_move_of_a_slab_atom_Å": 0.39, "the_last_copy_is_bonded": "Si to 1 Si", "the_last_copy's_wavenumbers_cm-1": "102 149 172 338 360 800", "structure_Å": "F 7.90 6.40 2.51; Si 8.92 5.93 1.26; F 1.10 9.12 4.22; Si 0.74 8.88 2.67; F 2.87 4.45 3.08; Si 2.26 4.66 1.59; F 3.41 8.19 2.72; Si 3.71 9.12 1.40; F 8.22 10.04 3.59; Si 8.53 9.45 2.12; F 8.03 3.61 3.07; Si 8.64 3.59 1.59; F 3.24 1.72 2.49; Si 2.52 0.49 1.28; F 5.27 6.02 3.20; Si 5.60 6.23 1.66; F 0.82 2.08 2.82; Si 0.78 2.76 1.31; F 5.91 8.65 2.82; Si 6.52 8.43 1.27; F 5.04 3.40 2.89; Si 4.49 2.69 1.55; F 6.85 1.17 2.82; Si 5.98 0.93 1.47; F 0.85 6.08 3.89; Si 0.89 6.51 2.32"}}], "denser_layers": "With 14 copies PET-MAD's relaxations left no such layer: a copy broke up (61 starts); a copy rose out of contact with the slab (3 starts). DFT didn't try that count. So the last row is where the search ended, and a real layer may saturate before or after it.", "unevenness": "In rev-vdW-DF2 these counts lie above patches of a thinner and a denser layer: 6 (0.20 eV a cell). Either the copies gather into islands, or the cell or the search missed a lower arrangement.", "lower_structures": ["In rev-vdW-DF2, with 11 in the cell, a start in which a copy broke up ended 0.89 eV a cell lower, so that layer is at best metastable.", "In rev-vdW-DF2, with 13 in the cell, a start in which a copy broke up ended 0.97 eV a cell lower, so that layer is at best metastable."], "whether_the_methods_agree_on_further_copies": {"margin_eV": 0.05, "on_each_member's_sign": {"agree": 5, "disagree": 3}, "on_each_pair's_order": {"agree": 25, "disagree": 2, "too_close_to_tell": 1}}, "run_times": ["a search for a fragment's layers with the learned potential PET-MAD (84 atoms): 3,353 s on 16 vCPUs (Intel Xeon).", "anneals by molecular dynamics, and relaxations with a learned potential, and not DFT, 8 runs (56 to 80 atoms): 72 to 132 s each on one shared H100.", "relaxations with a learned potential, and not DFT, 8 runs (56 to 80 atoms): 1 to 2 s each on one shared H100.", "rev-vdW-DF2 relaxation of a slab in our DFT code, 32 runs (54 to 80 atoms): 20 to 394 s each on 16 vCPUs (AMD EPYC, Intel Xeon).", "rev-vdW-DF2 single point on a slab in our DFT code, with a search for lower electronic states, 10 runs (54 to 80 atoms): 17 to 309 s each on 16 vCPUs (AMD EPYC, Intel Xeon).", "r²SCAN+rVV10 single point on a slab in our DFT code, with a search for lower electronic states, 9 runs (54 to 80 atoms): 51 to 222 s each on 16 vCPUs (AMD EPYC, Intel Xeon).", "optB88-vdW single point on a slab in our DFT code, with a search for lower electronic states, 9 runs (54 to 80 atoms): 40 to 116 s each on 16 vCPUs (AMD EPYC, Intel Xeon).", "RPBE single point on a slab in our DFT code, with a search for lower electronic states, 9 runs (54 to 80 atoms): 22 to 49 s each on 16 vCPUs (AMD EPYC, Intel Xeon).", "rev-vdW-DF2 force constants of an adsorbate by finite differences in our DFT code, 8 runs (56 to 80 atoms): 119 to 420 s each on 16 vCPUs (AMD EPYC, Intel Xeon)."]}